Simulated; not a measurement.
{"formula": "Ca3In2As4", "space_group": "Pnnm", "property": "lattice thermal conductivity", "of": {"temperature_K": 300}, "method": {"name": "the phonons' Boltzmann equation with three-phonon, four-phonon and isotope scattering, and wave-like tunnelling between branches, on forces from r²SCAN+rVV10", "program": "The DFT code, phono3py 4.13 and FourPhonon 1.3, with our own scripts for the force constants", "known_error": "In our test of r²SCAN near 300 K on 44 crystals that are bonded in three dimensions, it lay typically 13% above single crystals' measured values and 50% above polycrystals', and one in ten was off by a factor of 2."}, "notes": ["The crystal is taken as perfectly ordered, and any mixing of its elements on one kind of site, as in a solid solution, would usually lower the conductivity, and greatly if their masses differ widely.", "The conductivity is a mean over directions, for the perfect lattice as it is at 0 K, whether or not that survives to this temperature.", "The force constants were fitted to the forces in 78 randomly displaced supercells, with Born charges found by perturbation theory with r²SCAN.", "The strongest bonds set the cubic forces' share, which says little of a loosely held atom.", "The carriers' medians are weighted by the heat that each mode carries, and that of the free path needn't be the product of the other two. These medians follow whichever modes still carry the heat, so more scattering can raise them.", "The carriers' speed along a direction is only its part that way, and the figures that name no direction are of the mean.", "Branches are counted from the lowest at each wavevector.", "The phonons' mesh has 405 wavevectors, and a listed mode's share of the heat is that of all its equivalent wavevectors together. The modes nearest Γ also stand for the longer waves that the mesh misses, so their shares, and those of the lowest frequencies, depend on the mesh.", "Tunnelling between branches is in the conductivity, and is left out of the shares of the heat and of the medians.", "The grains' walls are taken to scatter every phonon. The values by axis within one grain have the bulk crystal's tunnelling.", "An element's sites are numbered in the order in which the structure lists them.", "Wavevectors q are in the reciprocal axes of the conventional cell."], "caution": "The crystal's structure or ground state is in some doubt; see the notes after the results.", "structure": {"cell": {"a": 6.606, "b": 16.095, "c": 4.314}, "sites": [["Ca", "2a", 0, 0, 0], ["Ca", "4g", 0.2779, 0.1954, 0], ["In", "4g", 0.14, 0.4117, 0], ["As", "4g", 0.2289, 0.827, 0], ["As", "4g", 0.2576, 0.5708, 0]], "relaxed_in": "r²SCAN+rVV10", "starting_structure": "a calculated one from the Materials Project"}, "values": {"conductivity_W_per_m_K": 2.0, "conductivity_by_axis_W_per_m_K": {"a": 1.4, "b": 1.5, "c": 3.0}, "isotopically_pure_conductivity_W_per_m_K": 2.0, "conductivity_in_100_nm_grains_W_per_m_K": 1.5, "conductivity_by_axis_within_one_100_nm_grain_W_per_m_K": {"a": 1.0, "b": 1.2, "c": 2.2}, "frequency_below_which_heat_is_carried_in_100_nm_grains_cm-1": {"50%": 54, "90%": 174}, "percent_of_heat_by_the_lowest_three_branches_in_100_nm_grains": 44, "lattice_thermal_diffusivity_mm2_per_s": 1.3, "isochoric_heat_capacity_MJ_per_m3_K": 1.55, "heat_carriers": {"median_free_path_nm": 23, "median_speed_km_per_s": 2.3, "median_lifetime_ps": 9.3, "percent_of_heat_capacity_that_carries_half_the_heat": 0.8}, "heat_carriers_along_the_best_direction": {"median_speed_km_per_s": 1.9, "median_lifetime_ps": 7.9, "percent_of_heat_capacity_that_carries_half_the_heat": 0.63}, "heat_carriers_along_the_worst_direction": {"median_speed_km_per_s": 1.6, "median_lifetime_ps": 9.7, "percent_of_heat_capacity_that_carries_half_the_heat": 0.41}, "frequency_below_which_heat_is_carried_cm-1": {"50%": 43, "90%": 156}, "percent_of_heat_by_frequency_cm-1": {"0 to 20": 11, "20 to 40": 33, "40 to 60": 25, "60 to 80": 10, "80 to 100": 3, "100 to 120": 3, "120 to 140": 3, "140 to 160": 3, "160 to 180": 2, "180 to 200": 3, "over 200": 4}, "percent_of_heat_by_branch": {"1": 18, "2": 21, "3": 14, "4": 9, "5": 10, "6": 2, "7 to 54": 25}, "modes_that_carry_the_most_heat": [{"branch": 3, "at": "q = (0, 0, 1/15)", "equivalent_wavevectors": 2, "frequency_cm-1": 25, "speed_km_per_s": 4.8, "lifetime_ps": 50, "percent_of_heat": 4.2}, {"branch": 3, "at": "q = (1/9, 0, 1/15)", "equivalent_wavevectors": 4, "frequency_cm-1": 34, "speed_km_per_s": 4.5, "lifetime_ps": 27, "percent_of_heat": 3.9}, {"branch": 1, "at": "q = (0, 0, 1/15)", "equivalent_wavevectors": 2, "frequency_cm-1": 14, "speed_km_per_s": 2.8, "lifetime_ps": 120, "percent_of_heat": 3.5}, {"branch": 2, "at": "q = (1/9, 0, 0)", "equivalent_wavevectors": 2, "frequency_cm-1": 16, "speed_km_per_s": 2.7, "lifetime_ps": 110, "percent_of_heat": 3.4}, {"branch": 5, "at": "q = (1/9, 1/3, 1/15)", "equivalent_wavevectors": 8, "frequency_cm-1": 46, "speed_km_per_s": 4.0, "lifetime_ps": 10, "percent_of_heat": 2.4}, {"branch": 5, "at": "q = (0, 1/3, 1/15)", "equivalent_wavevectors": 4, "frequency_cm-1": 41, "speed_km_per_s": 4.5, "lifetime_ps": 12, "percent_of_heat": 2.1}, {"branch": 2, "at": "q = (0, 1/3, 1/15)", "equivalent_wavevectors": 4, "frequency_cm-1": 23, "speed_km_per_s": 2.5, "lifetime_ps": 34, "percent_of_heat": 1.9}, {"branch": 2, "at": "q = (1/9, 1/3, 1/15)", "equivalent_wavevectors": 8, "frequency_cm-1": 27, "speed_km_per_s": 2.5, "lifetime_ps": 20, "percent_of_heat": 1.8}], "heat_capacity_weighted_anharmonic_linewidth_percent_of_frequency": 1.9, "cubic_forces_at_classical_thermal_displacements_percent_of_harmonic": 19, "four_phonon_percent_of_heat_carrying_phonons_scattering": 12, "tunnelling_percent_of_conductivity": 9}, "ground_state": {"method": "r²SCAN+rVV10", "program": "dft", "energy_above_hull_meV_per_atom": 0, "magnetic_order": "none"}, "notes_on_the_results": {"notes": ["The conductivity would be 15% higher without four-phonon scattering, and 1% lower in the relaxation-time approximation.", "Our own correction for the longest sound waves, which phono3py's mesh samples poorly, gives 12% of the conductivity.", "Tunnelling isn't calculated again for the mean values without four-phonon scattering, with one isotope of each element and in grains, but is held at 0.19 W/(m K).", "By the fitted force constants, the lowest optical mode at Γ is 36 cm⁻¹, moving the atoms mostly along a, with 48% of its kinetic energy on As (27% on As2 and 20% on As1) and 44% on In; and the lowest mode of the waves that double the cell, at q = (0, 1/2, 0), is 23 cm⁻¹, moving the atoms mostly along a, with 46% of its kinetic energy on As (24% on As2 and 22% on As1), 38% on In and 16% on Ca. Under 40 cm⁻¹ the fit can be off by tens of cm⁻¹, and can hide a weak instability.", "A separate calculation of its harmonic spectrum, by frozen waves, found no imaginary mode at its own wavevectors.", "The remaining notes are on the crystal's structure and ground state.", "Learned potentials relaxed some other structures of this formula and put them higher, and DFT didn't calculate them, so one may still be lower.", "At its size, the gap in r²SCAN+rVV10 is typically 20 to 40% too narrow, by our tests, and can be under half the real one."]}, "run_times": {"this_property": ["Drawing of randomly displaced supercells: 2 s on 4 vCPUs (AMD EPYC).", "r²SCAN+rVV10 single point, 82 runs: from 11 s (54 atoms, 4 k-points) to 97 s (90 atoms, 12 k-points) on 16 vCPUs (AMD EPYC), summing to 36 min.", "r²SCAN DFPT permittivity and Born charges with their ground state (18 atoms, 84 k-points, further k-points of its own for the field's response): 2.5 min on 16 vCPUs (AMD EPYC).", "phono3py and FourPhonon, phonon Boltzmann transport with three-phonon scattering and randomly sampled four-phonon processes, after a fit of force constants to given forces (18 atoms, 405 three-phonon q-points): 5.2 min on 16 vCPUs (AMD EPYC).", "Together these used 12 vCPU-hours."]}}